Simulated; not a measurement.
{"formula": "Ca3Pd2Pt", "space_group": "Cmmm", "property": "electric field gradients and quadrupole couplings", "method": {"name": "r²SCAN", "program": "dft", "known_error": "In our tests on 74 crystals, 83 quadrupole couplings of various elements lay typically 10% from the measured ones, and within 25% four times in five, though small ones can be far off."}, "notes": ["Spin–orbit coupling is left out, which can move the gradients at and beside Pt. In our tests it moved some heavy elements' by next to nothing, and Bi's in Bi₂Se₃ by over half."], "caution": "Some of these results are doubtful; see the notes after them.", "values": {"sites": null}, "structure": {"cell": {"a": 4.941, "b": 14.832, "c": 6.959}, "sites": [["Ca", "4k", 0, 0, 0.2523], ["Ca", "8n", 0, 0.3316, 0.2551], ["Pd", "2b", 0.5, 0, 0], ["Pd", "2c", 0.5, 0, 0.5], ["Pd", "4i", 0, 0.1664, 0], ["Pt", "4j", 0, 0.1636, 0.5]], "relaxed_in": "r²SCAN", "starting_structure": "a calculated one from the Alexandria database"}, "ground_state": {"method": "r²SCAN", "program": "dft", "energy_above_hull_meV_per_atom": 21, "magnetic_order": "none"}, "notes_on_the_results": {"notes": ["The gradients are for atoms at rest. Vzz is the tensor's principal value of largest size, in 10²¹ V/m², and η its asymmetry. A site's number counts its element's sites in the structure's order. None is given as a value, since a gradient at Pt didn't settle.", "The gradient at Pt didn't settle, since its Vzz of about −0.79 changes by 0.27 on a coarser mesh of k-points.", "Vzz at other sites: Ca1 −0.36, Ca2 +0.28, Pd1 +0.73, Pd2 −0.27, Pd3 −0.44 (with η = 0.87, so of unsure sign). Vzz at Pd is unsure, since it changes much with the k-points.", "At another element's site that isn't called unsure, a coarser mesh of k-points may change the gradient by up to a quarter, or by 0.04 × 10²¹ V/m² where it is small."]}, "run_times": {"this_property": ["r²SCAN single point with electric field gradients, 2 runs (12 atoms, 800 eV cutoff): 34 s (360 k-points) and 58 s (756 k-points) on 16 vCPUs."]}}